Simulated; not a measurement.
{"formula": "Na3Ca4(PO4)3(TeO3)", "space_group": "P6_3", "property": "Bader charges", "method": {"name": "r²SCAN, with Bader's analysis of the density", "program": "our DFT code", "known_error": "In our tests on over 100 crystals, our DFT code's and VASP's mean charges of an element differed by 0.01 e in the median, and by about 0.3 e at most, in perchlorates, where our DFT code's match a calculation with all the electrons."}, "notes": ["Sites are numbered by element in the order of the structure's list, and are given only where an element's atoms differ by 0.05 e or more.", "A Bader charge is not an oxidation state: in a salt it's usually smaller, and in an alloy it also counts how the atoms share the space.", "Our own script averages the atoms' charges, and gives any maximum of the density on a bond between two like atoms of a non-metal or metalloid to those atoms.", "The values leave out spin–orbit coupling.", "The remaining notes are on the crystal's structure and ground state.", "The gap in r²SCAN is typically 20 to 30% too narrow, by our tests."], "structure": {"cell": {"a": 10.698, "c": 6.917}, "sites": [["Na", "6c", 0.1589, 0.3392, 0], ["Ca", "2a", 0, 0, 0.2679], ["Ca", "6c", 0.056, 0.5403, 0.7288], ["P", "6c", 0.1662, 0.8198, 0.4891], ["Te", "2b", "1/3", "2/3", 0.1727], ["O", "6c", 0.0598, 0.6634, 0.4302], ["O", "6c", 0.08, 0.9007, 0.5229], ["O", "6c", 0.0981, 0.3766, 0.3315], ["O", "6c", 0.161, 0.6157, 0.0404], ["O", "6c", 0.1903, 0.4261, 0.6788]], "relaxed_in": "r²SCAN", "starting_structure": "a calculated one from the Materials Cloud three-dimensional crystals database, as copied in the data set Massive Atomic Diversity"}, "values": {"mean_charges_e": {"Na": 0.89, "Ca": 1.65, "P": 3.87, "Te": 2.32, "O": -1.55}, "charges_of_unlike_sites_e": {"O1": -1.6, "O2": -1.61, "O3": -1.6, "O4": -1.32, "O5": -1.6}, "mean_basin_volumes_Å3": {"Na": 8.5, "Ca": 12.0, "P": 2.8, "Te": 19.0, "O": 16.1}}, "ground_state": {"method": "r²SCAN", "program": "our DFT code", "energy_above_hull_meV_per_atom": 0, "magnetic_order": "none"}, "run_times": {"this_property": ["Our DFT code, r²SCAN single point with Bader charges (52 atoms, 96 k-points): 56 s on 16 vCPUs (AMD EPYC)."]}}